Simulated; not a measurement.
{"formula": "Ca2MgPd4Ge3", "space_group": "P-4m2", "property": "orbital make-up of the electronic states", "method": {"name": "r²SCAN, with Löwdin's projections of the states", "program": "our DFT code", "known_error": "In our tests on 61 crystals, our DFT code and VASP agreed within 0.05 eV on a centre and 1 point on a share nine times in ten, but another choice of orbitals often changes a share by 10 to 60% of itself, and typically moves a centre by 0.1 eV, or by 0.3 for an early metal's d and 0.7 for a metal's p."}, "notes": ["Our DFT code projects the states on free atoms' orbitals, made orthogonal by Löwdin's method, and our own script averages over energy, so counts and shares are approximate.", "A shell's centre is the mean energy of the middle 80% of its filled states, over all its element's atoms, and its marks are the means around their 10% and 90% points. Its count includes its share of the bonds, so a formally empty shell has one too.", "Energies are from the Fermi level, and states are counted down to −12 eV, or −17 for Ge 4s and Ge 4p. A shell may have gaps between its marks, so its centre is a mean and needn't be a level. Weight in a distant band can pull a mark far out, and the centre too.", "Densities of states are of both spins, and are converged to about 5%, except beside narrow peaks and in dips. Those at the Fermi level are averaged over about 0.1 eV, so beside a steep edge they take in its tail.", "The rest of the states lies in shells that aren't named, such as most elements' outer s, or in no orbital, as between the atoms. Most metals' empty p shells aren't projected on, so their neighbours' counts and shares take in part of that weight.", "The empty d shell of Ca is projected on for the shares, and not for the counts.", "The d shell of Ca is wide enough to take in part of the neighbours' states, so its weight at the Fermi level can be too high."], "structure": {"cell": {"a": 4.233, "c": 10.618}, "sites": [["Ca", "2g", 0, 0.5, 0.2588], ["Mg", "1a", 0, 0, 0], ["Pd", "1c", 0.5, 0.5, 0.5], ["Pd", "1d", 0, 0, 0.5], ["Pd", "2g", 0, 0.5, 0.8579], ["Ge", "1b", 0.5, 0.5, 0], ["Ge", "2g", 0, 0.5, 0.6274]], "relaxed_in": "r²SCAN", "starting_structure": "a calculated one from the Alexandria database"}, "values": {"filled_shells": {"Pd 4d": {"electrons_per_atom": 9.4, "centre_eV": -3.57, "lower_mark_eV": -4.9, "upper_mark_eV": -2.2}, "Ge 4s": {"electrons_per_atom": 1.6, "centre_eV": -8.88, "lower_mark_eV": -10.0, "upper_mark_eV": -2.6}, "Ge 4p": {"electrons_per_atom": 3.3, "centre_eV": -3.12, "lower_mark_eV": -5.3, "upper_mark_eV": -0.4}}, "states_at_the_fermi_level_per_eV_per_atom": 0.51, "mean_states_per_eV_per_atom_in_ranges_from_the_fermi_level": {"−1.5 to 0 eV": 0.42, "−0.3 to 0 eV": 0.52, "0 to 0.3 eV": 0.5, "0 to 1.5 eV": 0.41}, "shares_at_the_fermi_level_percent": {"Ge 4p": 41, "Pd 4d": 24, "Ca 3d": 17, "Ge 4s": 3, "the rest": 15}, "states_at_the_fermi_level_per_eV_per_atom_of_its_element": {"Ca 3d": 0.42, "Pd 4d": 0.3, "Ge 4s": 0.047, "Ge 4p": 0.7}}, "ground_state": {"method": "r²SCAN", "program": "our DFT code", "energy_above_hull_meV_per_atom": 42, "magnetic_order": "none"}, "notes_on_the_results": {"notes": ["Within 1.5 eV of the Fermi level the density of states, per eV and atom and averaged over about 0.1 eV, is highest (0.55) at −0.30 eV. Within 1.5 eV of the Fermi level it is lowest (0.28) at the upper end of that range."]}, "run_times": {"this_property": ["Our DFT code, r²SCAN single point with density of states, 2 runs (10 atoms, 324 k-points, 1,792-point k-mesh for the density of states): 31 to 35 s each on 16 vCPUs (AMD EPYC).", "Of these, the runs added for the analysis of the shells (methods run: r²SCAN) used 8.3 vCPU-minutes.", "Of these, the runs added for the analysis of the Fermi level (methods run: r²SCAN) used 9.3 vCPU-minutes.", "A calculation may also rest on runs that weren't added for it."]}}